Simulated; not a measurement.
{"formula": "SrPd2Ga4", "space_group": "Pnma", "property": "plasma frequency and Fermi velocity", "method": {"name": "r²SCAN", "program": "The DFT code and BoltzTraP2 26.3.1", "known_error": "In our tests on 28 metals, its plasma frequencies missed the measured ones by 13% in the median and were mostly too high, most of all in the magnets Fe and FeSn, at 1.7 and 2.6 times the measured."}, "notes": ["BoltzTraP2 interpolated the bands from 1288 irreducible k-points. The sums over the Fermi surface are at 300 K, without spin–orbit coupling. The plasma frequency is Drude's, unscreened. All electrons are taken to have one mean free path λ, which isn't calculated. Correlations that make electrons heavier are left out."], "values": {"plasma_frequency_eV": 4.21, "rms_fermi_velocity_1e5_m_per_s": 6.56, "resistivity_times_mean_free_path_1e-16_ohm_m2": 19.1, "lowest_plasma_frequency_eV": 3.02, "highest_plasma_frequency_eV": 5.57, "resistivity_times_mean_free_path_along_best_axis_1e-16_ohm_m2": 11.3, "resistivity_times_mean_free_path_along_worst_axis_1e-16_ohm_m2": 32.0}, "structure": {"cell": {"a": 17.465, "b": 4.219, "c": 7.249}, "sites": [["Sr", "4c", 0.1157, 0.25, 0.0211], ["Pd", "4c", 0.2353, 0.25, 0.5517], ["Pd", "4c", 0.4646, 0.25, 0.8414], ["Ga", "4c", 0.0952, 0.25, 0.4947], ["Ga", "4c", 0.2994, 0.25, 0.2364], ["Ga", "4c", 0.3129, 0.25, 0.8502], ["Ga", "4c", 0.4554, 0.25, 0.2209]], "relaxed_in": "r²SCAN", "starting_structure": "a calculated one from the Alexandria database"}, "ground_state": {"method": "r²SCAN", "program": "dft", "energy_above_hull_meV_per_atom": 32, "magnetic_order": "none"}, "notes_on_the_results": {"notes": ["The plasma frequency is 5.57 eV along b, 3.61 along a and 3.02 along c, with a root mean square of 4.21. On their own k-mesh, these sums have 0.30 states per eV and atom at the Fermi level.", "The resistivity times λ is 11.3 × 10⁻¹⁶ Ω m² along b, 26.9 along a and 32.0 along c, with a harmonic mean of 19.1."]}, "run_times": {"this_property": ["r²SCAN single point with band energies, 10 runs (28 atoms, 100 k-points): from 53 s (bands at 36 k-points) to 5.2 min (bands at 320 k-points) on 16 vCPUs (Intel Xeon), summing to 28 min.", "BoltzTraP2, band interpolation and Boltzmann transport, 5 runs (28 atoms): from 5 s (15 bands, 36 irreducible k-points) to 13 s (16 bands, 1,288 irreducible k-points) on 4 vCPUs (AMD EPYC), summing to 36 s.", "Together these used 7.5 vCPU-hours."]}}